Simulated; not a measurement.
{"formula": "K4FeSe4", "space_group": "P4_2/nmc", "property": "magnetic ground state among collinear orders", "method": {"name": "r²SCAN+rVV10", "program": "dft", "known_error": "On metals of V to Ni other than oxides and halides in our tests, it told rightly whether a magnet has a net moment or is an antiferromagnet in 82 of 96, made strong magnets' net moments 14% too large on average, and gave moments to 13 of 22 that have no magnetic order. Its competing phases and elements may have used any of our builds. Put on one zero, their energies agreed within 0.13 meV per atom in nine of ten, but about one magnetic run in fifty ended in another state."}, "notes": ["The moments are spins alone, and a site's is that within a sphere whose radius is about 0.4 of its atom's shortest bond.", "The polarisation is averaged over about 0.1 eV.", "r²SCAN+rVV10 can give a metal moments that are too large, or that the real one lacks, and can choose the wrong order."], "caution": "Some of these results are doubtful; see the notes after them.", "values": {"magnetic_order": "ferromagnetic", "kind_of_order_is_decided_in_this_method": true, "net_moment_μB_per_formula_unit": 4.0, "magnetisation_T": 0.16, "site_moments_μB": {"Fe": 3.21, "Se": 0.05}, "spin_polarisation_at_fermi_level_percent": 100, "whole_band_gap_of_the_insulating_spin_eV": 1.44, "list_of_orders": [{"order": "parallel spins", "energy_meV_per_magnetic_atom": 0}, {"order": "spins opposed in none of the Fe–Fe pairs at 6.73 Å and half at 7.31 Å", "energy_meV_per_magnetic_atom": 6.5}, {"order": "spins opposed in half of the Fe–Fe pairs at 6.73 Å and half at 7.31 Å", "energy_meV_per_magnetic_atom": 11.0}, {"order": "spins opposed in all of the Fe–Fe pairs at 6.73 Å and half at 7.31 Å", "energy_meV_per_magnetic_atom": 17.6}]}, "structure": {"origin_choice": 2, "cell": {"a": 9.174, "c": 6.725}, "sites": [["K", "8g", 0.25, 0.0221, 0.5849], ["Fe", "2a", 0.75, 0.25, 0.75], ["Se", "8g", 0.25, 0.5313, 0.0728]], "relaxed_in": "r²SCAN+rVV10", "starting_structure": "a calculated one from the Alexandria database"}, "ground_state": {"method": "r²SCAN+rVV10", "program": "dft", "energy_above_hull_meV_per_atom": 65}, "notes_on_the_results": {"notes": ["By their coarse meshes of k-points, the list's energies can be several meV off.", "This is the lowest state found from eight collinear starts. The list's distances and energies, per Fe, are from rougher runs with fewer k-points, on the structure relaxed from parallel spins. With the two compared states relaxed and with the full k-points, the best other state lies 5.3 meV per Fe higher. The list leaves out further states, from +33 up.", "The Fe ions lie on a symmetry axis and, by a rough count from the net moment, may have their d level partly filled. Uniform strains that split it led to no clearly lower state, but no run started from a Jahn–Teller distortion that alternates from ion to ion. So r²SCAN+rVV10 could have missed a gap that needs such a distortion, or an order of the orbitals or charges.", "It is a half-metal, with its gap in the minority spin."]}}